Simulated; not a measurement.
{"formula": "SrPd6Sb4", "space_group": "P-6m2", "property": "Bader charges", "method": {"name": "r²SCAN, with Bader's analysis of the density", "program": "our DFT code", "known_error": "In our tests on over 100 crystals, our DFT code's and VASP's mean charges of an element differed by 0.01 e in the median, and by about 0.3 e at most, in perchlorates, where our DFT code's match a calculation with all the electrons."}, "notes": ["Sites are numbered by element in the order of the structure's list, and are given only where an element's atoms differ by 0.05 e or more.", "A Bader charge is not an oxidation state: in a salt it's usually smaller, and in an alloy it also counts how the atoms share the space.", "Our own script averages the atoms' charges, and gives any maximum of the density on a bond between two like atoms of a non-metal or metalloid to those atoms.", "Electrons between the atoms, as in an electride, count as an atom's unless the density has a maximum there.", "The values leave out spin–orbit coupling."], "structure": {"cell": {"a": 7.706, "c": 4.257}, "sites": [["Sr", "1a", 0, 0, 0], ["Pd", "3j", 0.5399, 0.4601, 0], ["Pd", "3k", 0.2049, 0.7951, 0.5], ["Sb", "1c", "1/3", "2/3", 0], ["Sb", "3k", 0.81, 0.19, 0.5]], "relaxed_in": "r²SCAN", "starting_structure": "a calculated one from the Alexandria database"}, "values": {"mean_charges_e": {"Sr": 1.38, "Pd": -0.36, "Sb": 0.19}, "charges_of_unlike_sites_e": {"Pd1": -0.28, "Pd2": -0.44, "Sb1": 0.41, "Sb2": 0.12}, "mean_basin_volumes_Å3": {"Sr": 18.5, "Pd": 19.0, "Sb": 21.6}}, "ground_state": {"method": "r²SCAN", "program": "our DFT code", "energy_above_hull_meV_per_atom": 39, "magnetic_order": "none"}, "run_times": {"this_property": ["Our DFT code, r²SCAN single point with Bader charges (11 atoms, 588 k-points): 62 s on 4 vCPUs (AMD EPYC)."]}}